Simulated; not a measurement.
{"formula": "La2Rh4GaSn3", "space_group": "P-4m2", "property": "relaxed structure and formation energy", "method": {"name": "r²SCAN", "program": "dft", "known_error": "On alloys and other crystals with few anions or none in our tests, it missed measured formation enthalpies by 0.05 eV per atom and volumes by 1.5% on average. Its competing phases and elements may have used any of our builds. Put on one zero, their energies agreed within 0.13 meV per atom in nine of ten, but about one magnetic run in fifty ended in another state."}, "notes": ["A learned potential took the relaxation's first steps, and DFT finished it. No distortion of lower symmetry was looked for, except any that an order of spins or orbitals brings, so the crystal may be unstable against one.", "The values with spin–orbit coupling rest on a further run, with no atom moved. All the others leave it out.", "The hull is built from a list of measured and predicted phases of these elements, in the same method. Most of those were relaxed by a learned potential and then loosely by DFT, which in a few left the potential's cell as it was.", "In our tests the cohesive energies of 22 transition metals missed by 0.4 eV per atom on average, and a compound carries its elements' errors in proportion.", "The states at the Fermi level are averaged over about 0.1 eV.", "A label such as Rh1 counts that element's sites, in the structure's order.", "The formation energy is relative to double hcp La, fcc Rh, α-Ga and grey Sn.", "Our list of phases has no other structure of this formula, so none was compared.", "r²SCAN puts grey tin, the reference for Sn, about 0.1 eV per atom too far below white tin, the metal (against the real difference in Mehl et al., arXiv:2010.07168). So a metal's formation energy can be about 0.1 eV too high for each Sn atom, as our fit to measured intermetallics also finds, with a wide scatter. That changes its energy above the hull only where elemental Sn is a competing phase."], "structure": {"cell": {"a": 4.467, "c": 10.603}, "sites": [["La", "2g", 0, 0.5, 0.2538], ["Rh", "1a", 0, 0, 0], ["Rh", "1b", 0.5, 0.5, 0], ["Rh", "2g", 0, 0.5, 0.6248], ["Ga", "1c", 0.5, 0.5, 0.5], ["Sn", "1d", 0, 0, 0.5], ["Sn", "2g", 0, 0.5, 0.8695]], "relaxed_in": "r²SCAN", "before_relaxation": {"source": "a calculated one from the Alexandria database", "space_group": "P-4m2", "cell": {"a": 4.478, "c": 10.73}, "sites": [["La", "2g", 0, 0.5, 0.2547], ["Rh", "1a", 0, 0, 0], ["Rh", "1b", 0.5, 0.5, 0], ["Rh", "2g", 0, 0.5, 0.6258], ["Ga", "1c", 0.5, 0.5, 0.5], ["Sn", "1d", 0, 0, 0.5], ["Sn", "2g", 0, 0.5, 0.8688]]}}, "values": {"formation_energy_eV_per_atom": -0.811, "energy_above_hull_meV_per_atom": 26, "cohesive_energy_eV_per_atom": 5.04, "band_gap_eV": 0.0, "states_at_fermi_level_per_eV_per_atom": 0.68, "unenhanced_sommerfeld_coefficient_mJ_per_K2_per_mol_of_atoms": 1.6, "density_g_per_cm3": 8.75, "volume_Å3_per_atom": 21.16, "magnetic_order": "none", "formation_energy_with_spin_orbit_eV_per_atom": -0.81, "band_gap_with_spin_orbit_eV": 0.0, "states_at_fermi_level_with_spin_orbit_per_eV_per_atom": 0.67, "dimensions_of_bonding": 3, "is_polar": false, "nearest_neighbours_Å": {"Rh–Sn": 2.59, "Rh–Ga": 2.6, "La–Rh": 3.41}, "neighbours": {"La": "8 Rh (4 at 3.41 and 4 at 3.50 Å), 6 Sn (4 at 3.42 and 2 at 3.44 Å) and 2 Ga at 3.44 Å [1 more Sn at 4.07 Å]", "Rh1 and Rh2": "4 Sn at 2.63 Å, 4 Rh at 3.16 Å and 4 La at 3.50 Å", "Rh3": "3 Sn (1 at 2.59 and 2 at 2.60 Å), 2 Ga at 2.60 Å and 4 La at 3.41 Å", "Ga": "4 Rh at 2.60 Å, 4 Sn at 3.16 Å and 4 La at 3.44 Å [distorted cuboctahedron]", "Sn1": "4 Rh at 2.60 Å, 4 Ga at 3.16 Å and 4 La at 3.44 Å", "Sn2": "5 Rh (1 at 2.59 and 4 at 2.63 Å) and 4 La at 3.42 Å [1 more La at 4.07 Å]"}, "lowest_mixture_of_other_formulas": [{"formula": "LaRh2Sn2", "space_group": "P4/nmm", "share_of_atoms": 0.5, "formation_energy_eV_per_atom": -0.813, "structure_is_from": "OQMD"}, {"formula": "LaRh3Ga2", "space_group": "P6/mmm", "share_of_atoms": 0.3, "formation_energy_eV_per_atom": -0.872, "structure_is_from": "the Materials Project"}, {"formula": "LaRhSn2", "space_group": "Cmcm", "share_of_atoms": 0.2, "formation_energy_eV_per_atom": -0.844, "structure_is_from": "the Materials Project"}], "energy_above_that_mixture_meV_per_atom": 26}, "notes_on_the_results": {"notes": ["No lower state came from starting with parallel or opposed spins."]}, "run_times": {"relaxation_and_ground_state": ["The learned potential PET-MAD, first guess at the structure, which DFT may not use (10 atoms): 11 s on 4 vCPUs (Intel Xeon).", "r²SCAN single point, 11 runs: from 13 s (10 atoms, 144 k-points, light settings) to 40 s (20 atoms, 72 k-points, spin-polarised, light settings) on 4 vCPUs (AMD EPYC), summing to 4.9 min.", "r²SCAN single point (20 atoms, 72 k-points, spin-polarised, light settings): 20 s on 16 vCPUs (AMD EPYC).", "r²SCAN relaxation (10 atoms, 196 k-points, 5 steps): 12 s on 16 vCPUs (AMD EPYC).", "r²SCAN single point with band energies (10 atoms, 200 k-points, bands at 121 k-points): 15 s on 16 vCPUs (AMD EPYC).", "r²SCAN single point with density of states (10 atoms, 147 k-points, 1,176-point k-mesh for the density of states): 15 s on 16 vCPUs (AMD EPYC).", "r²SCAN+SOC single point with density of states (10 atoms, 147 k-points, 1,176-point k-mesh for the density of states): 42 s on 16 vCPUs (AMD EPYC).", "Together these used 48 vCPU-minutes."]}}